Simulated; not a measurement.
{"formula": "Ca3NiGa3", "space_group": "C2/m", "property": "Bader charges", "method": {"name": "r²SCAN, with Bader's analysis of the density", "program": "our DFT code", "known_error": "In our tests on over 100 crystals, our DFT code's and VASP's mean charges of an element differed by 0.01 e in the median, and by about 0.3 e at most, in perchlorates, where our DFT code's match a calculation with all the electrons."}, "notes": ["Sites are numbered by element in the order of the structure's list, and are given only where an element's atoms differ by 0.05 e or more.", "A Bader charge is not an oxidation state: in a salt it's usually smaller, and in an alloy it also counts how the atoms share the space.", "Our own script averages the atoms' charges, and gives any maximum of the density on a bond between two like atoms of a non-metal or metalloid to those atoms.", "Electrons between the atoms, as in an electride, count as an atom's unless the density has a maximum there."], "structure": {"cell": {"a": 11.136, "b": 4.157, "c": 14.742, "beta": 109.6}, "sites": [["Ca", "4i", 0.0174, 0, 0.388], ["Ca", "4i", 0.1095, 0, 0.9211], ["Ca", "4i", 0.2485, 0, 0.2363], ["Ni", "4i", 0.2697, 0, 0.6091], ["Ga", "4i", 0.3196, 0, 0.458], ["Ga", "4i", 0.3962, 0, 0.921], ["Ga", "4i", 0.4529, 0, 0.7587]], "relaxed_in": "r²SCAN", "starting_structure": "a calculated one from the Alexandria database"}, "values": {"mean_charges_e": {"Ca": 1.34, "Ni": -0.93, "Ga": -1.03}, "charges_of_unlike_sites_e": {"Ga1": -0.48, "Ga2": -1.36, "Ga3": -1.24}, "mean_basin_volumes_Å3": {"Ca": 15.5, "Ni": 21.3, "Ga": 31.0}}, "ground_state": {"method": "r²SCAN", "program": "our DFT code", "energy_above_hull_meV_per_atom": 36, "magnetic_order": "none"}, "run_times": {"this_property": ["Our DFT code, r²SCAN single point with Bader charges (14 atoms, 288 k-points): 30 s on 16 vCPUs (AMD EPYC)."]}}